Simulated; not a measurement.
{"formula": "Sc2(SeO3)3·3H2O", "space_group": "R3c", "property": "spin–orbit splittings at the band edges", "method": {"name": "r²SCAN with spin–orbit coupling", "program": "dft", "known_error": "In our tests on 11 semiconductors with no atom heavier than tellurium, r²SCAN's split-off energies were typically 5% under the measured ones (in Carrier and Wei, arXiv:cond-mat/0403409), while its gaps are usually too narrow, and its spin splittings have had only one test against measurement (Sakano et al., arXiv:1205.3005)."}, "notes": ["The bands, and so the gap, were made self-consistent with spin–orbit coupling, with no atom moved.", "Coordinates of k are in the reciprocal axes of the conventional cell.", "The remaining notes are on the crystal's structure and ground state.", "The gap in r²SCAN is typically 20 to 30% too narrow, by our tests."], "values": {"r²SCAN_gap_without_the_coupling_eV": 5.07, "r²SCAN_gap_with_the_coupling_eV": 5.06, "valence_top_at": "Γ", "conduction_bottom_at": "near k = (0, 0, 1)", "valence_spin_splitting_meV": 0, "valence_spin_splitting_coefficient_α_eV_Å": "under 0.05", "conduction_spin_splitting_meV": 0}, "structure": {"cell": {"a": 9.664, "c": 20.813}, "sites": [["Sc", "6a", 0, 0, 0], ["Sc", "6a", 0, 0, 0.2358], ["H", "18b", 0.0307, 0.4457, 0.1075], ["H", "18b", 0.1199, 0.2038, 0.3912], ["Se", "18b", 0.1636, 0.3871, 0.2835], ["O", "18b", 0.0641, 0.1955, 0.4311], ["O", "18b", 0.05, 0.2058, 0.7898], ["O", "18b", 0.1845, 0.4694, 0.7187], ["O", "18b", 0.182, 0.4759, 0.8446]], "relaxed_in": "r²SCAN", "starting_structure": "a measured one from the Crystallography Open Database"}, "ground_state": {"method": "r²SCAN", "program": "dft", "energy_above_hull_meV_per_atom": 0, "magnetic_order": "none"}, "notes_on_the_results": {"notes": ["Without the coupling, neither edge is a threefold level that lies clear of the other bands, so no split-off energy is given.", "Spins at the valence edge: the band's two branches lie within 1 meV of each other. Near Γ they have no splitting that is linear in k, or one with a coefficient under 0.05 eV Å.", "Spins at the conduction edge: the band's two branches lie within 1 meV of each other. The edge lies 0.151 Å⁻¹ from the zone-boundary point k = (0, 0, 1.5), where time reversal makes them meet, and 27 meV lower than the band there. That is more than the splitting, so the edge has been moved by something else, and no linear coefficient describes it."]}, "run_times": {"this_property": ["r²SCAN+SOC single point with band energies (46 atoms, 3×3×3 k-mesh, with a search for the band edges over many further k-points): 2.1 min on 16 vCPUs (AMD EPYC)."]}}